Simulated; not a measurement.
{"title": "Selective deposition: RuO₄ [ruthenium tetroxide] on a layer of the inhibitor OctPO₃H₂ [octylphosphonic acid] on amorphous Si₃N₄ with 4.3 NH₂ and 4.3 NH per nm²", "layer": {"each_molecule_binds_by": "OctPO₃H₂ + NH₂* → PC₈H₁₈O₃* + NH₃", "molecules_in_the_full_cell": 5, "molecules_per_nm2": 4.3, "note": "The layer is taken as given here, whether or not it would form and last at a process's temperature. Its groups differ in their H atoms, and by their shortest bonds the cell has 4 PC₈H₁₈O₃ and 1 PC₈H₁₇O₃."}, "notation": "A star marks what is bound to the surface, and an inhibitor's group is written as its formula in square brackets.", "series": [{"series": "Selective deposition: RuO₄ [ruthenium tetroxide] on a layer of OctPO₃H₂ [octylphosphonic acid] on each surface", "what_changes": "the surface"}, {"series": "Selective deposition: each precursor on a layer of OctPO₃H₂ [octylphosphonic acid] on amorphous Si₃N₄ with 4.3 NH₂ and 4.3 NH per nm²", "what_changes": "the precursor"}, {"series": "Selective deposition: RuO₄ [ruthenium tetroxide] on a layer of each inhibitor on amorphous Si₃N₄ with 4.3 NH₂ and 4.3 NH per nm²", "what_changes": "the inhibitor"}], "method": {"slab": "The slab was cut from a glass that learned NEP potentials quenched from the melt, and that r²SCAN+rVV10 relaxed to zero stress. Its lower part is held, and the cut bonds there are capped with H. The learned PET-MAD-S 1.6 annealed both the glass and the slab's top, and r²SCAN+rVV10 then chose among several forms. Learned potentials proposed the layer's packing. For this record DFT relaxed all but the 39 held atoms of the slab's 240 (Si₃₁P₅C₄₀H₁₀₈N₄₁O₁₅), in a periodic cell of 10.73 by 10.87 Å at 87° (1.16 nm²) that is 35 Å high. Those atoms and that height are the full layer's.", "dft": "Plane-wave PAW DFT, with a cutoff of 540 eV (around which the plane waves fade out), the Γ point alone, Gaussian smearing of 0.01 eV and a dipole correction. Each gas is one molecule in a box, at the same cutoff. Structures were converged on r²SCAN+rVV10's own forces, to 0.05 eV/Å, or at worst 0.1, unless a doubt says otherwise, by our optimiser, in which a learned potential only chooses the next point. Each energy is then a single point with a search for lower electronic states, magnetic ones included. The values in HSE06-D3(BJ), optB88-vdW and rev-vdW-DF2 are such single points on r²SCAN+rVV10's structures, and not those methods' own minima or saddles.", "search": "The structures were proposed by the potential PET-MAD (PET-MAD-S 1.6, learned from r²SCAN without spin), with D3(BJ) added. For binding, the whole precursor was dropped on the layer from up to 24 starts, and the lowest were briefly annealed with the layer. A reaction's own start counts as bound too, unless the potential's way in to it has a hump that would hinder it. A lower start behind such a hump is noted, or listed as a reaction if it binds by over 1.8 eV. Each search's energies count from the lowest, in DFT, of a few forms of the layer alone, among them any lower one that it had itself made. These reactions were searched, unless a note says otherwise: the sort that is fastest on the clean face and up to two others, at the roomiest places that the layer leaves, and the likeliest of a few sorts of attack on the inhibitor. For each, the precursor was lowered into the layer from up to 24 starts, held with its bonds half made, and annealed. The lowest structures were climbed to saddles, or scanned along those bonds. Where the top was low, the precursor was also drawn back out by stages, to look for a higher point on its way in. DFT then converged the best path's top and its products, but didn't follow the path between them. A saddle has a negative curvature in DFT along the reacting bonds, and may have soft unstable motions besides. Where none was reached, the top is a structure that springs held, without the springs' energy, which can lie above or below the true saddle. Where the way in has a top too, the values are for the one whose free energy at 500 K is estimated to be higher, and each rate takes whichever is higher by its own method and temperature. A second learned potential also annealed some of the best structures, and its structure is used where DFT found that clearly lower. A lower pose or path, or another reaction altogether, may exist.", "states": "All of these are r²SCAN+rVV10's, unless a key names another method. An atom's number is its place in the cell, and a bonded neighbour is any atom within about 1.3 times the sum of the covalent radii, which at a saddle can be a mere contact. Energies count from the surface before the step, with any arriving gas far away. Atoms' moments are Hirshfeld's. A slab's gap and edges are those of the whole thin slab at its k-points, surface states and underside included, so they aren't the material's own. The dipole is the whole cell's, and is positive where its positive end is on top. The room above a site is the mean distance to the inhibitors' nearest heavy atom from points 1.5, 3 and 4.5 Å above it, each counted up to 6 Å. Positions are those of the precursor and the atoms that hold it, with the vacuum along +z.", "rates": "Rates are by transition-state theory, from each named method's energies on r²SCAN+rVV10's structures, with a value for each temperature. The spread is the range of the methods' logarithms. rev-vdW-DF2 and optB88-vdW are close kin, so their agreement shows little. Gases are ideal, with their translation, rigid rotation, symmetry number and spin. Calculated vibrations are r²SCAN+rVV10's harmonic ones, of the whole molecule and of the surface's light atoms that it engages. A small imaginary one counts as real, and any under 50 cm⁻¹ is raised to that. Estimated vibrations come from a rule of ours, which turns a gas's rigid motions into soft vibrations and is fitted to calculated ones, so their prefactors are only typical ones. On 919 calculated states, most of them outside that fit, it misses the free energy's thermal part by 12% on average (about 13-fold in a rate at 280 °C), and by far more with bulky ligands, so it's shifted to match a like calculated state where there is one. Every site is taken to cover 0.2 nm², to match the calculated one, to ignore its neighbours and to trap each molecule that strikes it while it's empty. Desorption follows from that by detailed balance. “At once” marks a constant over kT/h, about 10¹³ s⁻¹, where this theory fails and no spread is given. A reaction's rate is how fast an unreacted site is converted for good, if that were its only reaction. A product can fall back until its by-product leaves, or until a further step uses it up, which is assumed to take a second. Only the time that a site spends unreacted is counted, so a rate can exceed that step's. The rate includes the wait for a molecule, so it can't exceed the collisions, and methods that all reach that limit may still differ on the barrier. Tunnelling, other conformers and a weakly bound molecule's free gliding are left out, so the spread isn't the whole error. These are single steps on an ideal face, and not rates of growth."}, "known_errors": ["This method's transition states missed our check against measurements: r²SCAN+rVV10 put 18 of 19, mostly of small molecules on silicon and metals, lower against the gas than experiments do, and was off by 0.38 eV on average (76% of their mean size, or 3.7 decades in a rate at 250 °C), and rev-vdW-DF2 by 0.30 eV (59%). A second check judged r²SCAN+rVV10's mean errors by pass marks that we fixed beforehand. Its measurements are mostly of small molecules, and its desorptions mostly of weakly bound ones, near 200 K. The 55 free-energy barriers to desorption from metals were 22% off, mostly too high, which passes, but is no better than guessing one value for all (rev-vdW-DF2 was 30% off, mostly too low, and misses). Without Au and Ag r²SCAN+rVV10's error is 32%, which would miss. The 31 on bare oxides and graphite were 18% off, which passes (rev-vdW-DF2 was 29% off, and misses). The 20 prefactors of desorption were 1.5 decades off, mostly too high, which only just passes, but is no better than guessing one value for all. The 16 free-energy barriers to a first reaction on metals were 26% off, mostly too low, which misses (rev-vdW-DF2 was 26% off, mostly too low, and misses). The 14 free-energy barriers to a layer's decomposition on metals were 51% off, mostly too high, which misses, and is no better than guessing one value for all (rev-vdW-DF2 was 50% off, and misses). The worst was four times too high, in a perfect layer that left its fragments no free site, and 3 more layers gave no value. The 10 chances that a precursor reacts at a collision were 4.2 decades off, too high in 8, which misses, and is no better than guessing one value for all (rev-vdW-DF2 was 4.0 decades off, too high in 8, and misses). About half of those references are our estimates from the dose that saturates a face, whereas the calculation is for its best site. The 12 chances that H₂ or CH₄ reacts at a collision with a metal were 1.6 decades off, too high in 12, which passes (rev-vdW-DF2 was 1.0 decades off, too high in 10, and passes). The 43 full layers' densities were 27% off, which misses. On metals the outcome was right for 42 of 43 molecules that react on heating, and 18 of 27 that leave whole, which misses. Another 5 of its slowest cases hadn't ended. No rate was checked for a precursor of Mo, Ru or Hf, on a native oxide, or for any precursor on a layer.", "The layer is one packing in a small periodic cell, on an ideal slab, and a missing molecule repeats in every cell. A real layer has a range of gaps, and boundaries and dirt, and can spread aside to make room. A co-reactant can also change it, as by hydrolysing a silane's remaining ligands. So these numbers don't say whether a real film grows. No barrier in a layer has been checked against a measurement.", "Forty cases on layers were searched again, from another seed and with twice the effort. In r²SCAN+rVV10, 76 bound states moved by 0.06 eV on average (5% of the binding), and three were lower by 0.2 to 0.9 eV. 126 reactions' tops moved by 0.15 eV (13% of their mean distance from the gas's level): 12 were lower by 0.2 to 1.3 eV, and 14 higher by 0.2 to 1.0. So the fastest rate at 250 °C moved over a hundredfold on 17 of 75 faces. Both searches share their potentials and their rules for sites, and can miss the same path.", "Outside the rates, energies are electronic ones, extrapolated to no smearing, with no zero-point, thermal or entropy terms and no spin–orbit coupling. They hold for this slab and coverage, and the slab's size wasn't varied for this case.", "These are calculated steps on ideal slabs, and no forecast of whether or where a film grows, even where the methods agree. A rule that we built on such steps called 22 of 50 published cases of selective deposition rightly (44%), where always saying “no selectivity” gets 25.", "The Si₃N₄ slab isn't in its lowest form. The values here count from the slab as it was prepared, unless they say otherwise."], "doubts": ["This is one patch of 1.2 nm² of one glass, whose sites differ from each other and from other patches'. Its top has tetrahedra that share an edge, which may be unusually reactive."], "on_the_full_layer": {"the_layer_alone": {"room_above_the_roomiest_site_Å": 2.3, "gap_eV": {"r²SCAN+rVV10": 4.07, "HSE06-D3(BJ)": 5.01}, "band_edges_from_the_vacuum_eV": {"r²SCAN+rVV10": {"highest_filled": -6.05, "lowest_empty": -1.99}, "HSE06-D3(BJ)": {"highest_filled": -6.73, "lowest_empty": -1.72}}, "dipole_e_Å": -0.5}, "binding": {"value": {"quantity": "adsorption energy of the whole precursor, which is negative where it binds", "eV": {"r²SCAN+rVV10": -0.47, "HSE06-D3(BJ)": -0.39, "optB88-vdW": -0.48, "rev-vdW-DF2": -0.28}, "agreement": "The slab's 4 methods with dispersion agree on the sign, and span 0.20 eV, or 43% of r²SCAN+rVV10's value."}, "held_by": "no bond or hydrogen bond, going by distances", "shortest_distances_Å": {"its Ru to an inhibitor's H": 3.06}, "height_of_its_Ru_above_the_undisturbed_layer's_highest_heavy_atom_Å": -1.3, "bader_charge_of_the_bound_molecule_e": -0.07}, "reactions": [{"sort": "a reaction in which the face's Si–N bond parts", "equation": "RuO₄ → RuO₄*, with new covalent bonds"}, {"sort": "an attack at a C–H bond of the inhibitor's, whose carbon is bonded to C", "equation": "[C₈H₁₇O₃P]H* + RuO₄ → [C₈H₁₇O₃P]ORuO₂(OH)*", "outcome": "DFT converged a saddle, which in the learned potential leads from the whole precursor to the products. On the way in between the inhibitors, the potential found no hump that lay above both its own top of the reaction and a level 1.1 eV under the gas.", "values": [{"quantity": "energy of the saddle, from the layer and the gas apart", "eV": {"r²SCAN+rVV10": 0.56, "HSE06-D3(BJ)": 0.5, "optB88-vdW": 0.56, "rev-vdW-DF2": 0.68}, "agreement": "The slab's 4 methods with dispersion agree on the sign, and span 0.18 eV, or 32% of r²SCAN+rVV10's value."}, {"quantity": "barrier, from the bound precursor to the saddle", "eV": {"r²SCAN+rVV10": 1.03, "HSE06-D3(BJ)": 0.89, "optB88-vdW": 1.05, "rev-vdW-DF2": 0.97}, "agreement": "The slab's 4 methods with dispersion span 0.16 eV, or 16% of r²SCAN+rVV10's value."}, {"quantity": "reaction energy with all the products on the surface, from the layer and the gas apart", "eV": {"r²SCAN+rVV10": -1.57, "HSE06-D3(BJ)": -2.27, "optB88-vdW": -1.32, "rev-vdW-DF2": -1.19}, "agreement": "The slab's 4 methods with dispersion agree on the sign, and span 1.08 eV, or 69% of r²SCAN+rVV10's value."}], "notes": ["In HSE06-D3(BJ) the atoms' moments differ much from r²SCAN+rVV10's in the reaction's top."], "states": [{"state": "the reaction's top", "energy_eV": 0.56, "lengths_Å": {"H166–O242": 1.14, "C152–O243": 2.52, "C152–H166": 1.46}, "height_of_its_Ru_above_the_undisturbed_layer's_highest_heavy_atom_Å": -0.8, "bonded_neighbours_Å": {"C152": "H167 1.08, C151 1.49, C153 1.50", "H166": "O242 1.14", "O242": "H166 1.14, Ru241 1.79", "O243": "Ru241 1.73"}, "bader_charges_e": {"C152": -0.07, "H166": 0.4, "O242": -0.81, "O243": -0.67}, "gap_eV": {"r²SCAN+rVV10": 1.25, "HSE06-D3(BJ)": 2.23}, "dipole_e_Å": -0.48}, {"state": "the products on the surface", "energy_eV": -1.57, "lengths_Å": {"H166–O242": 0.97, "C152–O243": 1.44, "C152–H166": 3.55}, "height_of_its_Ru_above_the_undisturbed_layer's_highest_heavy_atom_Å": -0.4, "bonded_neighbours_Å": {"C152": "H167 1.10, O243 1.44, C151 1.51, C153 1.52", "H166": "O242 0.97", "O242": "H166 0.97, Ru241 1.87", "O243": "C152 1.44, Ru241 1.87"}, "bader_charges_e": {"C152": 0.49, "H166": 0.57, "O242": -0.95, "O243": -0.95}, "gap_eV": {"r²SCAN+rVV10": 1.39, "HSE06-D3(BJ)": 2.37}, "dipole_e_Å": -0.58}], "positions_Å": {"the reaction's top": "C151 -0.06 3.96 25.98; C152 0.16 4.19 24.53; C153 0.35 2.99 23.65; H166 -1.21 4.42 24.07; H167 0.82 5.01 24.28; Ru241 -2.60 6.26 23.97; O242 -2.31 4.51 23.79; O243 -0.94 6.45 24.41; O244 -2.89 7.02 22.49; O245 -3.58 6.62 25.29"}}], "not_searched": ["The clean face's reaction N–H* + RuO₄ → N–RuO₃(OH)* wasn't searched here."], "rates": {"celsius": [150, 250, 350], "gas_pressure_Pa": 10, "log10_collisions_with_a_site_per_second": [4.3, 4.3, 4.2], "the_whole_molecule": {"vibrations": "estimated", "entropy_of_adsorption_J_per_mol_K_at_250_C_and_1_bar": -141, "desorption": {"log10_prefactor_per_second_at_250_C": 15.4, "arrhenius_activation_energy_eV_at_250_C": {"r²SCAN+rVV10": 0.36, "optB88-vdW": 0.37, "HSE06-D3(BJ)": 0.28}, "log10_rate_constant_per_second": {"r²SCAN+rVV10": [11.1, 12.0, 12.5], "rev-vdW-DF2": ["at once", "at once", "at once"], "optB88-vdW": [11.0, 11.8, 12.4], "HSE06-D3(BJ)": [12.0, 12.7, "at once"]}}, "log10_share_of_sites_taken_if_it_did_not_react": {"r²SCAN+rVV10": [-6.8, -7.7, -8.3], "rev-vdW-DF2": [-9.0, -9.5, -9.8], "optB88-vdW": [-6.7, -7.6, -8.2], "HSE06-D3(BJ)": [-7.7, -8.5, -8.9], "spread": [2.3, 1.9, 1.6]}}, "reactions": [{"equation": "RuO₄ → RuO₄*, with new covalent bonds"}, {"equation": "[C₈H₁₇O₃P]H* + RuO₄ → [C₈H₁₇O₃P]ORuO₂(OH)*, where the inhibitor's group is in square brackets", "vibrations": "calculated and estimated", "over_its_transition_state_from_the_bound_molecule": {"log10_prefactor_per_second_at_250_C": 12.4, "arrhenius_activation_energy_eV_at_250_C": {"r²SCAN+rVV10": 0.91, "rev-vdW-DF2": 0.84, "optB88-vdW": 0.92, "HSE06-D3(BJ)": 0.77}, "log10_rate_constant_per_second": {"r²SCAN+rVV10": [1.6, 3.6, 5.0], "rev-vdW-DF2": [2.3, 4.2, 5.5], "optB88-vdW": [1.3, 3.4, 4.9], "HSE06-D3(BJ)": [3.2, 5.0, 6.2], "spread": [1.9, 1.6, 1.3]}}, "log10_reverse_rate_constant_per_second": {"r²SCAN+rVV10": [-12.0, -7.2, -3.9], "rev-vdW-DF2": [-9.0, -4.8, -1.9], "optB88-vdW": [-9.1, -4.9, -2.0], "HSE06-D3(BJ)": [-19.7, -13.4, -9.2], "spread": [10.7, 8.6, 7.3]}, "log10_chance_that_a_colliding_molecule_reacts_before_it_leaves": {"r²SCAN+rVV10": [-9.6, -8.3, -7.5], "rev-vdW-DF2": [-11.0, -9.5, -8.5], "optB88-vdW": [-9.6, -8.4, -7.5], "HSE06-D3(BJ)": [-8.8, -7.7, -7.0], "spread": [2.2, 1.8, 1.5]}, "log10_rate_per_site_per_second_if_it_were_the_only_reaction": {"r²SCAN+rVV10": [-5.3, -4.1, -3.3], "rev-vdW-DF2": [-6.7, -5.3, -4.2], "optB88-vdW": [-5.3, -4.1, -3.3], "HSE06-D3(BJ)": [-4.5, -3.5, -2.8], "spread": [2.2, 1.8, 1.4]}}]}}, "on_the_layer_with_one_molecule_missing": {"doubts": ["Some of these results are doubtful; see the notes after them."], "the_layer_alone": {"room_above_the_roomiest_site_Å": 2.7, "gap_eV": {"r²SCAN+rVV10": 4.12, "HSE06-D3(BJ)": 5.06}, "band_edges_from_the_vacuum_eV": {"r²SCAN+rVV10": {"highest_filled": -6.09, "lowest_empty": -1.97}, "HSE06-D3(BJ)": {"highest_filled": -6.76, "lowest_empty": -1.7}}, "dipole_e_Å": -0.52}, "binding": {"value": {"quantity": "adsorption energy of the whole precursor, which is negative where it binds", "eV": {"r²SCAN+rVV10": -0.54, "HSE06-D3(BJ)": -0.51, "optB88-vdW": -0.62, "rev-vdW-DF2": -0.41}, "agreement": "The slab's 4 methods with dispersion agree on the sign, and span 0.21 eV, or 39% of r²SCAN+rVV10's value."}, "held_by": "no bond or hydrogen bond, going by distances", "shortest_distances_Å": {"its Ru to an inhibitor's H": 3.15}, "height_of_its_Ru_above_the_undisturbed_layer's_highest_heavy_atom_Å": -1.3, "bader_charge_of_the_bound_molecule_e": -0.06, "notes_on_the_results": {"doubts": ["The search met a form of the layer that lies 0.25 eV below the one that it was given, and its energies count from that.", "The search took the layer to a still lower form. Relaxed alone in r²SCAN+rVV10, it lies 0.10 eV lower for the bound precursor, and that energy counts from it. No barrier to the layer's change was calculated."]}}, "reactions": [{"sort": "a reaction in which the face's Si–N bond parts", "equation": "RuO₄ → RuO₄*, with new covalent bonds"}, {"sort": "an attack at a C–H bond of the inhibitor's, whose carbon is bonded to C and P", "equation": "[C₈H₁₇O₃P]H* + RuO₄ → [C₈H₁₇O₃P]ORuO₂(OH)*", "outcome": "DFT converged a saddle. On the way in between the inhibitors, the potential found no hump that lay above both its own top of the reaction and a level 1.1 eV under the gas.", "doubts": ["Some of these results are doubtful; see the notes after them."], "values": [{"quantity": "energy of the saddle, from the layer and the gas apart", "eV": {"r²SCAN+rVV10": 0.63, "HSE06-D3(BJ)": 0.63, "optB88-vdW": 0.59, "rev-vdW-DF2": 0.77}, "agreement": "The slab's 4 methods with dispersion agree on the sign, and span 0.18 eV, or 29% of r²SCAN+rVV10's value."}, {"quantity": "barrier, from the bound precursor to the saddle", "eV": {"r²SCAN+rVV10": 1.17, "HSE06-D3(BJ)": 1.13, "optB88-vdW": 1.21, "rev-vdW-DF2": 1.18}, "agreement": "The slab's 4 methods with dispersion span 0.08 eV, or 7% of r²SCAN+rVV10's value."}, {"quantity": "reaction energy with all the products on the surface, from the layer and the gas apart", "eV": {"r²SCAN+rVV10": -1.3, "HSE06-D3(BJ)": -2.01, "optB88-vdW": -1.04, "rev-vdW-DF2": -0.91}, "agreement": "The slab's 4 methods with dispersion agree on the sign, and span 1.10 eV, or 85% of r²SCAN+rVV10's value."}], "notes": ["In HSE06-D3(BJ) the atoms' moments differ much from r²SCAN+rVV10's in the reaction's top."], "states": [{"state": "the reaction's top", "energy_eV": 0.63, "lengths_Å": {"H121–O215": 1.13, "C101–O216": 2.51, "C101–H121": 1.45}, "height_of_its_Ru_above_the_undisturbed_layer's_highest_heavy_atom_Å": -5.5, "bonded_neighbours_Å": {"C101": "H122 1.08, C100 1.50, P102 1.79", "H121": "O215 1.13", "O215": "H121 1.13, Ru214 1.78", "O216": "Ru214 1.74"}, "bader_charges_e": {"C101": -0.77, "H121": 0.43, "O215": -0.8, "O216": -0.71}, "gap_eV": {"r²SCAN+rVV10": 0.97, "HSE06-D3(BJ)": 1.95}, "dipole_e_Å": -0.59}, {"state": "the products on the surface", "energy_eV": -1.3, "lengths_Å": {"H121–O215": 0.98, "C101–O216": 1.43, "C101–H121": 2.73}, "height_of_its_Ru_above_the_undisturbed_layer's_highest_heavy_atom_Å": -5.2, "bonded_neighbours_Å": {"C101": "H122 1.10, O216 1.43, C100 1.52, P102 1.83", "H121": "O215 0.98", "O215": "H121 0.98, Ru214 1.87", "O216": "C101 1.43, Ru214 1.90"}, "bader_charges_e": {"C101": -0.13, "H121": 0.62, "O215": -0.99, "O216": -0.98}, "gap_eV": {"r²SCAN+rVV10": 1.48, "HSE06-D3(BJ)": 2.44}, "dipole_e_Å": -0.68}], "positions_Å": {"the reaction's top": "C100 3.65 6.64 16.96; C101 2.58 6.40 15.94; P102 2.81 5.04 14.81; H121 1.72 5.68 16.87; H122 2.26 7.32 15.48; Ru214 -0.52 5.68 17.38; O215 1.13 5.08 17.62; O216 0.11 6.78 16.19; O217 -1.48 4.48 16.68; O218 -1.04 6.46 18.77"}, "notes_on_the_results": {"doubts": ["Its saddle wasn't followed down to the reactants and the products.", "The search met a form of the layer that lies 0.25 eV below the one that it was given, and its energies count from that."]}}], "not_searched": ["The clean face's reaction N–H* + RuO₄ → N–RuO₃(OH)* wasn't searched here."], "rates": {"celsius": [150, 250, 350], "gas_pressure_Pa": 10, "log10_collisions_with_a_site_per_second": [4.3, 4.3, 4.2], "the_whole_molecule": {"vibrations": "estimated", "entropy_of_adsorption_J_per_mol_K_at_250_C_and_1_bar": -141, "desorption": {"log10_prefactor_per_second_at_250_C": 15.4, "arrhenius_activation_energy_eV_at_250_C": {"r²SCAN+rVV10": 0.43, "rev-vdW-DF2": 0.3, "optB88-vdW": 0.51, "HSE06-D3(BJ)": 0.4}, "log10_rate_constant_per_second": {"r²SCAN+rVV10": [10.3, 11.3, 11.9], "rev-vdW-DF2": [11.8, 12.5, 13.0], "optB88-vdW": [9.4, 10.5, 11.3], "HSE06-D3(BJ)": [10.7, 11.6, 12.2], "spread": [2.4, 2.0, 1.7]}}, "log10_share_of_sites_taken_if_it_did_not_react": {"r²SCAN+rVV10": [-6.0, -7.0, -7.7], "rev-vdW-DF2": [-7.5, -8.3, -8.8], "optB88-vdW": [-5.1, -6.3, -7.1], "HSE06-D3(BJ)": [-6.4, -7.3, -8.0], "spread": [2.4, 2.0, 1.7]}}, "reactions": [{"equation": "RuO₄ → RuO₄*, with new covalent bonds"}, {"equation": "[C₈H₁₇O₃P]H* + RuO₄ → [C₈H₁₇O₃P]ORuO₂(OH)*, where the inhibitor's group is in square brackets", "vibrations": "calculated and estimated", "over_its_transition_state_from_the_bound_molecule": {"log10_prefactor_per_second_at_250_C": 11.9, "arrhenius_activation_energy_eV_at_250_C": {"r²SCAN+rVV10": 1.05, "rev-vdW-DF2": 1.06, "optB88-vdW": 1.09, "HSE06-D3(BJ)": 1.01}, "log10_rate_constant_per_second": {"r²SCAN+rVV10": [-0.6, 1.8, 3.4], "rev-vdW-DF2": [-0.7, 1.7, 3.3], "optB88-vdW": [-1.0, 1.4, 3.1], "HSE06-D3(BJ)": [-0.1, 2.2, 3.7], "spread": [0.9, 0.8, 0.6]}}, "log10_reverse_rate_constant_per_second": {"r²SCAN+rVV10": [-10.2, -5.7, -2.7], "rev-vdW-DF2": [-7.2, -3.3, -0.7], "optB88-vdW": [-6.6, -2.9, -0.3], "HSE06-D3(BJ)": [-18.6, -12.6, -8.4], "spread": [12.0, 9.7, 8.1]}, "log10_chance_that_a_colliding_molecule_reacts_before_it_leaves": {"r²SCAN+rVV10": [-10.8, -9.5, -8.5], "rev-vdW-DF2": [-12.5, -10.8, -9.7], "optB88-vdW": [-10.4, -9.1, -8.4], "HSE06-D3(BJ)": [-10.8, -9.4, -8.5], "spread": [2.1, 1.7, 1.3]}, "log10_rate_per_site_per_second_if_it_were_the_only_reaction": {"r²SCAN+rVV10": [-6.5, -5.2, -4.3], "rev-vdW-DF2": [-8.2, -6.6, -5.5], "optB88-vdW": [-6.1, -4.8, -4.1], "HSE06-D3(BJ)": [-6.5, -5.2, -4.2], "spread": [2.1, 1.8, 1.4]}}]}, "notes_on_the_results": {"doubts": ["D3's coefficients for Ru switch near these structures, by a step of about 0.15 eV for each such atom, so HSE06-D3(BJ)'s values are less sure."]}}, "run_times": ["annealing of the layer with the learned potential PET-MAD and D3(BJ), 2 runs (213 to 240 atoms): 698 to 1,789 s each on 16 vCPUs (AMD EPYC, Intel Xeon).", "search for the precursor's poses on the layer with the learned potential PET-MAD and D3(BJ), 2 runs (218 to 245 atoms): 890 to 1,190 s each on 16 vCPUs (AMD EPYC).", "search for the precursor's reaction in the layer with the learned potential PET-MAD and D3(BJ), 4 runs (218 to 245 atoms): 3,227 to 4,764 s each on 16 vCPUs (AMD EPYC, Intel Xeon).", "r²SCAN+rVV10 relaxation of a molecule in the DFT code, with the learned potential PET-MAD choosing the steps (5 atoms): 27 s on 8 vCPUs (AMD EPYC).", "r²SCAN+rVV10 single point of a molecule in the DFT code, with a search for lower electronic states (5 atoms): 35 s on 8 vCPUs (AMD EPYC).", "r²SCAN+rVV10 relaxation, with the learned potential PET-MAD choosing the steps, 16 runs (213 to 245 atoms): 36 to 479 s each on 16 vCPUs (AMD EPYC, Intel Xeon).", "anneals by molecular dynamics, and relaxations with a learned potential, and not DFT, 4 runs (218 to 245 atoms): 92 to 201 s each on one shared H100.", "r²SCAN+rVV10 single point, with a search for lower electronic states, 12 runs (213 to 245 atoms): 58 to 1,603 s each on 16 vCPUs (AMD EPYC, Intel Xeon).", "r²SCAN+rVV10 held relaxation, with the learned potential PET-MAD choosing the steps, 2 runs (218 to 245 atoms): 128 to 164 s each on 16 vCPUs (AMD EPYC, Intel Xeon).", "r²SCAN+rVV10 search for a saddle in the DFT code, with the learned potential PET-MAD choosing the steps, 4 runs (218 to 245 atoms): 204 to 301 s each on 16 vCPUs (Intel Xeon).", "rev-vdW-DF2 single point, with a search for lower electronic states, 4 runs (213 to 240 atoms): 49 to 88 s each on 16 vCPUs (AMD EPYC).", "optB88-vdW single point, with a search for lower electronic states, 4 runs (213 to 240 atoms): 40 to 279 s each on 16 vCPUs (AMD EPYC, Intel Xeon).", "HSE06-D3(BJ) single point, with a search for lower electronic states, 4 runs (213 to 240 atoms): 182 to 373 s each on 16 vCPUs (AMD EPYC, Intel Xeon).", "rev-vdW-DF2 single point of a molecule in the DFT code, with a search for lower electronic states (5 atoms): 14 s on 8 vCPUs (AMD EPYC).", "optB88-vdW single point of a molecule in the DFT code, with a search for lower electronic states (5 atoms): 13 s on 8 vCPUs (AMD EPYC).", "HSE06-D3(BJ) single point of a molecule in the DFT code, with a search for lower electronic states (5 atoms): 16 s on 8 vCPUs (AMD EPYC).", "rev-vdW-DF2 single points on 4 structures in the DFT code, with a search for lower electronic states, 2 runs (218 to 245 atoms): 492 to 529 s each on 16 vCPUs (AMD EPYC, Intel Xeon).", "optB88-vdW single points on 4 structures in the DFT code, with a search for lower electronic states, 2 runs (218 to 245 atoms): 497 to 582 s each on 16 vCPUs (AMD EPYC).", "HSE06-D3(BJ) single points on 4 structures in the DFT code, with a search for lower electronic states, 2 runs (218 to 245 atoms): 2,426 to 2,822 s each on 16 vCPUs (AMD EPYC).", "r²SCAN+rVV10 force constants by finite differences in the DFT code, 4 runs (213 to 245 atoms): 173 to 962 s each on 16 vCPUs (AMD EPYC).", "r²SCAN+rVV10 force constants by finite differences in the DFT code (5 atoms): 96 s on 8 vCPUs (AMD EPYC).", "ωB97M-V single point, with a search for lower electronic states (213 atoms): 653 s on 16 vCPUs (AMD EPYC)."]}